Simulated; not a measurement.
{"formula": "Nd2Mn3Cu9P7", "space_group": "P-6", "property": "magnetic ground state among collinear orders", "method": {"name": "r²SCAN", "program": "our DFT code", "known_error": "On metals of V to Ni other than oxides and halides in our tests, it told rightly whether a magnet has a net moment or is an antiferromagnet in 82 of 96, made strong magnets' net moments 14% too large on average, and gave moments to 13 of 22 that have no magnetic order. Its competing phases and elements may have used any of our builds. Put on one zero, their energies agreed within 0.13 meV per atom in nine of ten, but about one magnetic run in fifty ended in another state."}, "notes": ["The moments are spins alone, and a site's is that within a sphere whose radius is about 0.4 of its atom's shortest bond.", "A label such as Cu1 counts that element's sites, in the structure's order.", "The polarisation is averaged over about 0.1 eV.", "Moments that are too large can reverse the polarisation's sign, as they do in iron.", "Nd is calculated as trivalent, with its 4f electrons held in the core, so their moment and levels are left out. Its PAW file is pslibrary's, regenerated with an added f projector that was set by agreement with VASP.", "In our tests r²SCAN made most magnetic metals' net moments too large, a few by over half. A weak moment can be several times too large, and even a large one may not be real."], "caution": "Some of these results are doubtful; see the notes after them.", "structure": {"cell": {"a": 9.569, "c": 3.844}, "sites": [["Nd", "1a", 0, 0, 0], ["Nd", "1d", "1/3", "2/3", 0.5], ["Mn", "3j", 0.4481, 0.2095, 0], ["Cu", "3j", 0.0934, 0.7171, 0], ["Cu", "3k", 0.0405, 0.2833, 0.5], ["Cu", "3k", 0.5049, 0.4522, 0.5], ["P", "1f", "2/3", "1/3", 0.5], ["P", "3j", 0.0776, 0.4519, 0], ["P", "3k", 0.2509, 0.2138, 0.5]], "relaxed_in": "r²SCAN", "starting_structure": "a measured one from the Crystallography Open Database"}, "values": {"magnetic_order_without_4f_moments": "ferrimagnetic", "kind_of_order_is_decided_in_this_method": false, "net_moment_without_4f_moments_μB_per_formula_unit": 4.8, "magnetisation_without_4f_moments_T": 0.18, "site_moments_without_4f_moments_μB": {"Mn": [3.94, -3.85], "Cu1": [0.03, 0.0], "Cu2": [0.03, 0.0], "Cu3": [0.05, 0.02], "P1": 0.04, "P2": 0.02, "P3": [0.04, -0.01]}, "spin_polarisation_at_fermi_level_percent_without_4f_moments": 3, "list_of_orders": [{"order": "the ground state's order (spins opposed in 2/3 of the Mn–Mn pairs at 3.23 Å, none at 3.85 Å and 2/3 at 6.38 Å)", "energy_meV_per_magnetic_atom": -141}, {"order": "spins opposed in 2/3 of the Mn–Mn pairs at 3.23 Å, none at 3.85 Å and none at 6.38 Å", "energy_meV_per_magnetic_atom": -140}, {"order": "spins opposed in none of the Mn–Mn pairs at 3.23 Å, all at 3.85 Å and 2/3 at 6.38 Å", "energy_meV_per_magnetic_atom": -123}, {"order": "spins opposed in none of the Mn–Mn pairs at 3.23 Å, all at 3.85 Å and none at 6.38 Å", "energy_meV_per_magnetic_atom": -116}, {"order": "parallel spins", "energy_meV_per_magnetic_atom": 0}]}, "ground_state": {"method": "r²SCAN", "program": "our DFT code", "energy_above_hull_meV_per_atom": 0}, "notes_on_the_results": {"notes": ["By their coarse meshes of k-points, the list's energies can be several meV off.", "The magnetic order is undecided, since the lowest states are too close to rank with confidence. One of them has opposed spins and no net moment, and the values are for another. Spins are opposed in 2/3 of the Mn–Mn pairs at 3.15 Å and in none at 3.84 Å.", "This is the lowest state found from eight collinear starts. The list's distances and energies, per Mn, are from rougher runs with fewer k-points, on the structure relaxed from parallel spins. With the two compared states relaxed and with the full k-points, this state lies 148 meV per Mn below parallel spins. The list leaves out further states, from −101 up.", "By our own fit to the orders' energies, the couplings compete. So a non-collinear order, which this search leaves out, is likely to be lower.", "In its magnetic order, a distortion shifts atoms by up to 0.03 Å, which is averaged out in the structure that is given."]}}